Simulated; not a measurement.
{"formula": "WRh3Ir2", "space_group": "Pmmn", "property": "optical response and colour of a metal", "method": {"name": "r²SCAN", "program": "dft", "known_error": "In our tests on 21 metals, its reflectance near 633 nm missed the measured one by 4 percentage points in the median, but by 19 to 28 in copper, TiN and AuAl₂, and in an earlier test by 38 in VN."}, "notes": ["The spectrum is that of independent particles, without local fields or spin–orbit coupling. The free electrons' damping isn't calculated, but taken as 0.1 eV. The transitions between bands are smeared by 0.1 eV, and their lifetimes, which would smooth peaks and dips, are left out.", "A reflectance is a flat surface's at normal incidence, and the colour is that of its mirror reflection in daylight. They and ε are means over polarisations. The film is free-standing and has that mean ε, and the sunlight is AM1.5G. The sphere is far smaller than the wavelength, and a value for a range is a mean over photon energy.", "The lowest plasmon is taken as the first energy at which ε₁ rises through zero with an ε₂ under 2, or under 5 if that zero is sharp."], "values": {"unscreened_plasma_energy_of_free_electrons_eV": 4.04, "least_unscreened_plasma_energy_over_polarisations_eV": 3.29, "polarisation_of_plasmon_and_onset": "along a", "lowest_plasmon_eV": null, "interband_onset_eV": null, "reflectance_percent": {"450 nm": 66, "550 nm": 67, "633 nm": 67, "650 nm": 67}, "permittivity_at_633_nm": {"ε1": -5.7, "ε2": 41}, "interband_ε2": {"0.5 eV": 183, "0.75 eV": 109, "1 eV": 72, "1.25 eV": 56, "1.5 eV": 47, "2 eV": 40, "3 eV": 25, "5 eV": 10}, "plasmonic_quality_−ε1/ε2_at_633_nm": 0.14, "colour_CIELAB": {"L*": 85, "a*": 0, "b*": 1, "C*": 1}, "sunlight_absorbed_by_an_opaque_piece_percent": 30, "daylight_through_a_10_nm_film_percent": 10, "width_of_hyperbolic_range_eV": 0.0, "absorption_of_a_small_sphere_in_water_um2_per_um3": {"400 to 700 nm": 8.0, "700 to 1350 nm": 2.7}, "mean_interband_ε2_from_800_to_2500_nm": 85}, "structure": {"origin_choice": 2, "cell": {"a": 4.355, "b": 8.24, "c": 4.734}, "sites": [["W", "2a", 0.25, 0.25, 0.0829], ["Rh", "2b", 0.25, 0.75, 0.5858], ["Rh", "4e", 0.25, 0.0842, 0.5795], ["Ir", "4e", 0.25, 0.5823, 0.0898]], "relaxed_in": "r²SCAN", "starting_structure": "a calculated one from the Alexandria database"}, "ground_state": {"method": "r²SCAN", "program": "dft", "energy_above_hull_meV_per_atom": 48, "magnetic_order": "none"}, "notes_on_the_results": {"notes": ["The free electrons' plasma energy is 4.04 eV (5.0 along a, 3.6 along b and 3.3 along c). The plasmon is given for light polarised along a, where the crystal conducts best. That polarisation's ε₁ first rises through zero at 9.90 eV, but with an ε₂ of 2.3 that is too damped to count as a plasmon. With such a loss a zero counts only if its width is under a fifth of its energy, and this one's width is 3.75 eV. That polarisation has no plasmon up to 24 eV.", "For light polarised along a, the ε₂ of the transitions between bands is already over 1 at 0.3 eV, the lowest energy that is looked at, so no onset is given.", "The absorption of a small sphere of it in water has no strong, clear peak between 0.5 and 5 eV, but rises to 40 μm² per μm³ by 5 eV. The sphere's plasmon needs ε₁ near −3.5 and a small ε₂."]}, "run_times": {"this_property": ["r²SCAN single point with independent-particle optics (12 atoms, 336 k-points, 168-point k-mesh for the optics, 214 bands, k·p interpolation between the k-points): 6.3 min on 4 vCPUs (Intel Xeon)."]}}